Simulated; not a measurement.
{"formula": "YAuPb", "space_group": "F-43m", "property": "band gap", "method": {"name": "HSE06, without phonons or spin–orbit coupling, but for the values that name the coupling", "program": "dft", "known_error": "In our tests HSE06 closed several narrow gaps, of up to 0.3 eV, and an optical one of 0.75 eV. A zero can also be false where the real crystal has a lower symmetry."}, "caution": "The crystal's structure or ground state is in some doubt; see the notes after the results.", "values": {"band_gap_eV": 0.0, "band_gap_with_spin_orbit_eV": 0.0}, "structure": {"cell": {"a": 6.796}, "sites": [["Y", "4a", 0, 0, 0], ["Au", "4c", 0.25, 0.25, 0.25], ["Pb", "4b", 0.5, 0.5, 0.5]], "relaxed_in": "r²SCAN", "starting_structure": "a measured one from the Crystallography Open Database"}, "ground_state": {"method": "r²SCAN", "program": "dft", "energy_above_hull_meV_per_atom": 0, "band_gap_eV": 0.0, "band_gap_with_spin_orbit_eV": 0.0, "magnetic_order": "none"}, "notes_on_the_results": {"notes": ["The bands touch, cross or nearly do, so any gap is under 0.05 eV.", "The band edges aren't followed once the gap has closed, so how far the bands overlap or have crossed is unknown.", "When HSE06 is made self-consistent with spin–orbit coupling, any gap is still under 0.05 eV.", "The remaining notes are on the crystal's structure and ground state.", "The ground state's bands, in r²SCAN, touch or overlap only slightly, and that functional can close a real gap.", "Spin–orbit coupling takes the ground state's density of states at the Fermi level from 0.03 to 0.07 per eV per atom."]}, "run_times": {"this_property": ["HSE06 single point with band energies (3 atoms, 6×6×6 k-mesh, bands at 1 k-point): 16 s on 16 vCPUs (AMD EPYC).", "HSE06+SOC single point (3 atoms, 6×6×6 k-mesh): 39 s on 16 vCPUs (AMD EPYC).", "Together these used 15 vCPU-minutes."]}}